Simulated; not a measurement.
{"formula": "Ag5F8", "space_group": "C2/m", "property": "magnetocrystalline anisotropy and orbital moments", "method": {"name": "r²SCAN with spin–orbit coupling, by second variation with a local stand-in for r²SCAN's exchange–correlation kernel in the spins' response", "program": "dft", "known_error": "On 20 ferromagnetic metals in our tests, given their measured structures and orders, it had the measured easy direction for 15 and the anisotropy constant within a factor of two for 10, but another order can reverse its sign."}, "notes": ["These values belong to the calculated collinear order, which may well not be the real one, and another order would have others.", "The finest k-mesh has 1,960 points, with 116 empty bands and a smearing of 0.1 eV.", "The remaining notes are on the crystal's structure and ground state.", "Without a U, r²SCAN can turn an insulating oxide or halide with moments into a metal.", "r²SCAN can give a metal moments that are too large, or that the real one lacks, and can choose the wrong order."], "caution": "The crystal's structure or ground state is in some doubt; see the notes after the results.", "values": {"anisotropy_constant_MJ_per_m3": null}, "structure": {"cell": {"a": 9.536, "b": 7.139, "c": 7.922, "beta": 132.01}, "sites": [["Ag", "2a", 0, 0, 0], ["Ag", "4h", 0, 0.2364, 0.5], ["Ag", "4i", 0.4184, 0, 0.0947], ["F", "4i", 0.205, 0, 0.6801], ["F", "4i", 0.3366, 0, 0.3155], ["F", "8j", 0.0498, 0.2052, 0.8643]], "relaxed_in": "r²SCAN", "starting_structure": "a calculated one from the Alexandria database"}, "ground_state": {"method": "r²SCAN", "program": "dft", "energy_above_hull_meV_per_atom": 55, "magnetic_order": "ferrimagnetic", "kind_of_order_is_decided_in_this_method": false}, "notes_on_the_results": {"notes": ["None of the figures below is given as a value, since it is an oxide or a halide that comes out as a metal, which is often false and then spoils the anisotropy.", "Spin–orbit coupling is added to the collinear state by second variation. In r²SCAN the spin moments within atomic spheres are Ag1 −0.25, Ag2 0.32, Ag3 0.12, F1 0.11, F2 0.12 μB. The net spin moment gives μ₀M = 0.06 T.", "The easiest direction comes out as [1 0 0.83]. Spins along b cost 0.100 meV per magnetic atom more, and along [−0.03 0 1], the hardest, 0.711. The barrier between the first two is K = 0.240 MJ/m³, to within about 0.207 from the k-points and their smearing.", "Orbital moments within atomic spheres, in second variation, with the spins along [1 0 0.83] and then along b, and positive where parallel to the atom's spin: Ag1 0.067 and 0.018; Ag2 0.047 and 0.037; Ag3 0.047 and 0.009; F1 −0.003 and −0.002; F2 −0.004 and −0.001 μB.", "In the calculated order, spins are parallel out to 3.76 Å, and opposed in all of the Ag1–Ag2 pairs at 4.08 Å and in all at 4.31 Å. An element's sites are numbered as they come in the structure. The real crystal's pattern can be another.", "The remaining notes are on the crystal's structure and ground state.", "The crystal's relaxation moved far from the starting structure.", "Started from a learned potential's guess instead, DFT relaxes the crystal into another form, with space group C2/m and 14.94 Å³ per atom, which is 21 meV per atom lower, and which the energy above the hull doesn't count.", "The magnetic order is undecided, since the lowest states are too close to rank with confidence."]}, "run_times": {"this_property": ["r²SCAN single point with force-theorem magnetic anisotropy, 2 runs (13 atoms, 245 k-points, spin-polarised): 67 s and 4.2 min (1,960-point k-mesh for the non-self-consistent bands) on 16 vCPUs (AMD EPYC).", "pymatgen, Ewald sums of magnetic dipoles: 1 s on 4 vCPUs (AMD EPYC).", "Together these used 84 vCPU-minutes."]}}